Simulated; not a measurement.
{"formula": "Y3Mg3PdAg2", "space_group": "P-62m", "property": "electric field gradients and quadrupole couplings", "method": {"name": "r²SCAN", "program": "our DFT code", "known_error": "In our tests on 74 crystals, 83 quadrupole couplings of various elements lay typically 10% from the measured ones, and within 25% four times in five, though small ones can be far off."}, "notes": ["The gradients are for atoms at rest. Vzz is the tensor's principal value of largest size. A coupling is the size of eQVzz/h, for the isotope's tabulated quadrupole moment Q (Stone, IAEA, INDC(NDS)-0833, 2021).", "The gradient at Pd is what is left of large parts that cancel. In our repeats of gradients over 0.3 × 10²¹ V/m² that passed our other checks, our DFT code's and VASP's sizes differed by over a quarter at 3 of 36 sites of Pd and 12 of 55 of Pt."], "caution": "Some of these results are doubtful; see the notes after them.", "structure": {"cell": {"a": 7.563, "c": 4.167}, "sites": [["Y", "3f", 0.4061, 0, 0], ["Mg", "3g", 0.7617, 0, 0.5], ["Pd", "1a", 0, 0, 0], ["Ag", "2d", "1/3", "2/3", 0.5]], "relaxed_in": "r²SCAN", "starting_structure": "a calculated one from the Open Quantum Materials Database"}, "values": {"sites": {"Y": {"Vzz_1e21_V_per_m2": -1.44, "asymmetry": 0.46}, "Mg": {"Vzz_1e21_V_per_m2": 0.51, "asymmetry": 0.37, "Vzz_axis": "at right angles to c", "isotope": "25Mg", "quadrupole_coupling_size_MHz": 2.47, "highest_NQR_line_MHz": 0.722}, "Pd": {"Vzz_1e21_V_per_m2": 0.45, "asymmetry": 0.0, "isotope": "105Pd", "quadrupole_coupling_size_MHz": 7.23, "highest_NQR_line_MHz": 2.17}, "Ag": {"Vzz_1e21_V_per_m2": 3.82, "asymmetry": 0.0}}}, "ground_state": {"method": "r²SCAN", "program": "our DFT code", "energy_above_hull_meV_per_atom": 12, "magnetic_order": "none"}, "notes_on_the_results": {"notes": ["At Y, Pd and Ag, a coarser mesh of k-points may change the gradient by up to a quarter, or by 0.04 × 10²¹ V/m² where it is small."]}, "run_times": {"this_property": ["Our DFT code, r²SCAN single point with electric field gradients (9 atoms, 2,420 k-points): 21 s on 16 vCPUs (AMD EPYC).", "Our DFT code, r²SCAN single point with electric field gradients (9 atoms, 1,215 k-points): 44 s on 4 vCPUs (AMD EPYC).", "Together these used 8.5 vCPU-minutes."]}}